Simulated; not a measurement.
{"formula": "La3Pd3Au2", "space_group": "P-62m", "property": "plasma frequency and Fermi velocity", "method": {"name": "r²SCAN", "program": "The DFT code and BoltzTraP2 26.3.1", "known_error": "In our tests on 28 metals, its plasma frequencies missed the measured ones by 13% in the median and were mostly too high, most of all in the magnets Fe and FeSn, at 1.7 and 2.6 times the measured."}, "notes": ["BoltzTraP2 interpolated the bands from 629 irreducible k-points. The sums over the Fermi surface are at 300 K, without spin–orbit coupling. The plasma frequency is Drude's, unscreened. All electrons are taken to have one mean free path λ, which isn't calculated. Correlations that make electrons heavier are left out."], "structure": {"cell": {"a": 7.294, "c": 4.095}, "sites": [["La", "3f", 0.3373, 0, 0], ["Pd", "3g", 0.7729, 0, 0.5], ["Au", "2d", "1/3", "2/3", 0.5]], "relaxed_in": "r²SCAN", "starting_structure": "a calculated one, made by putting other elements into a structure from the Materials Project or the Crystallography Open Database and relaxing it with the learned potential PET-OMat"}, "values": {"plasma_frequency_eV": 3.02, "rms_fermi_velocity_1e5_m_per_s": 4.81, "resistivity_times_mean_free_path_1e-16_ohm_m2": 27.6, "lowest_plasma_frequency_eV": 2.72, "highest_plasma_frequency_eV": 3.55, "resistivity_times_mean_free_path_along_best_axis_1e-16_ohm_m2": 22.1, "resistivity_times_mean_free_path_along_worst_axis_1e-16_ohm_m2": 31.6}, "ground_state": {"method": "r²SCAN", "program": "dft", "energy_above_hull_meV_per_atom": 0, "magnetic_order": "none"}, "notes_on_the_results": {"notes": ["The plasma frequency is 2.72 eV in the ab plane and 3.55 along c, with a root mean square of 3.02. On their own k-mesh, these sums have 0.36 states per eV and atom at the Fermi level.", "The resistivity times λ is 31.6 × 10⁻¹⁶ Ω m² in the ab plane and 22.1 along c, with a harmonic mean of 27.6."]}, "run_times": {"this_property": ["r²SCAN single point with band energies, 2 runs (8 atoms, 360 k-points): 29 s (bands at 48 k-points) and 36 s (bands at 108 k-points) on 4 vCPUs (AMD EPYC).", "r²SCAN single point with band energies, 5 runs (8 atoms, 360 k-points): from 24 s (bands at 320 k-points) to 37 s (bands at 629 k-points) on 16 vCPUs (AMD EPYC), summing to 2.3 min.", "BoltzTraP2, band interpolation and Boltzmann transport, 4 runs (8 atoms): from 5 s (5 bands, 48 irreducible k-points) to 11 s (7 bands, 629 irreducible k-points) on 4 vCPUs (AMD EPYC), summing to 29 s.", "Together these used 44 vCPU-minutes."]}}